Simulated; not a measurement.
{"formula": "RuAl", "space_group": "Pm-3m", "property": "vacancy", "of": {"defect": "Ru vacancy", "charge": 0}, "method": {"name": "r²SCAN supercell, relaxed in a fixed cell", "program": "dft", "known_error": "In 25 pure metals the vacancy's energy was 0.3 eV from the measured one on average and up to 1.1 eV off; no alloy or metallic compound was checked, and of magnetic compounds only two oxides, whose O vacancies were 0.3 and 0.9 eV too high."}, "notes": ["It is in a supercell of 64 atoms that repeats every 10.3 Å.", "In the compound the chemical potential of Ru is at most its element's, and wherever it is lower, the vacancy costs less by as much."], "values": {"formation_energy_with_its_atom_put_in_its_element_eV": 1.76, "the_same_with_no_atom_moved_eV": 1.79, "element_as": "hcp Ru (space group P6_3/mmc)", "change_of_net_moment_muB": 0.0}, "structure": {"cell": {"a": 2.982}, "sites": [["Ru", "1a", 0, 0, 0], ["Al", "1b", 0.5, 0.5, 0.5]], "relaxed_in": "r²SCAN", "starting_structure": "a measured one from the Crystallography Open Database"}, "ground_state": {"method": "r²SCAN", "program": "dft", "energy_above_hull_meV_per_atom": 0, "magnetic_order": "none"}, "notes_on_the_results": {"notes": ["Relaxing moves the nearest atoms: 8 Al by 0.01 Å outwards on average; 6 Ru by under 0.01 Å on average.", "A learned potential (PET-OMat) gave DFT its first guess, and found no other low minimum by pushing the atoms around this vacancy."]}, "run_times": {"this_property": ["The learned potential PET-OMat, relaxations of a supercell with a vacancy (63 atoms, 1 defect position): 23 s on 16 vCPUs (Intel Xeon).", "r²SCAN relaxation in a fixed cell, 2 runs (3×3×3 k-mesh, 3 steps): 22 s (64 atoms) and 35 s (63 atoms) on 16 vCPUs (AMD EPYC).", "r²SCAN single point, 3 runs (63 atoms): from 28 s (6×6×6 k-mesh) to 80 s (3×3×3 k-mesh, spin-polarised) on 16 vCPUs, summing to 3.0 min.", "r²SCAN single point, 3 runs: from 1 s (2 atoms, 864 k-points) to 23 s (63 atoms, 3×3×3 k-mesh) on 4 vCPUs (AMD EPYC), summing to 26 s.", "Together these used 71 vCPU-minutes.", "Its runs, timed or not, include those on the perfect crystal, but not any shared ones behind its element's energy."]}}